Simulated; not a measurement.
{"formula": "KSiF6", "space_group": "R-3m", "property": "relaxed structure and formation energy", "method": {"name": "r²SCAN", "program": "dft", "known_error": "On oxides and halides in our tests, it missed measured formation enthalpies by 0.07 eV per atom and volumes by 1% on average. Its competing phases and elements may have used any of our builds. Put on one zero, their energies agreed within 0.13 meV per atom in nine of ten, but about one magnetic run in fifty ended in another state."}, "notes": ["A learned potential took the relaxation's first steps, and DFT finished it. No distortion of lower symmetry was looked for, except any that an order of spins or orbitals brings, so the crystal may be unstable against one.", "The hull is built from a list of measured and predicted phases of these elements, in the same method. Most of those were relaxed by a learned potential and then loosely by DFT, which in a few left the potential's cell as it was.", "The formation energy is relative to bcc K, diamond Si and F₂ molecules.", "Our list of phases has no other structure of this formula, so none was compared.", "r²SCAN can give a metal moments that are too large, or that the real one lacks, and can choose the wrong order."], "caution": "Some of these results are doubtful; see the notes after them.", "structure": {"cell": {"a": 7.185, "c": 7.133}, "sites": [["K", "3a", 0, 0, 0], ["Si", "3b", 0, 0, 0.5], ["F", "18h", 0.1097, 0.8903, 0.6378]], "relaxed_in": "r²SCAN", "before_relaxation": {"source": "a calculated one from the Alexandria database", "space_group": "R-3m", "cell": {"a": 7.35, "c": 7.335}, "sites": [["K", "3a", 0, 0, 0], ["Si", "3b", 0, 0, 0.5], ["F", "18h", 0.1087, 0.8913, 0.6358]]}}, "values": {"formation_energy_eV_per_atom": -2.916, "energy_above_hull_meV_per_atom": 69, "cohesive_energy_eV_per_atom": 4.26, "band_gap_eV": 0.0, "states_at_fermi_level_per_eV_per_atom": 0.61, "unenhanced_sommerfeld_coefficient_mJ_per_K2_per_mol_of_atoms": 1.44, "density_g_per_cm3": 2.83, "volume_Å3_per_atom": 13.29, "magnetic_order": "ferromagnetic", "kind_of_order_is_decided_in_this_method": false, "net_moment_μB_per_formula_unit": 1.0, "dimensions_of_bonding": 3, "is_polar": false, "nearest_neighbours_Å": {"Si–F": 1.68, "K–F": 2.79}, "neighbours": {"K": "12 F (6 at 2.79 and 6 at 2.92 Å)", "Si": "6 F at 1.68 Å [SiF₆ octahedron]", "F": "1 Si at 1.68 Å and 2 K at 2.79 and 2.92 Å"}, "shortest_distances_of_other_pairs_Å": {"K–Si": 3.57}, "lowest_mixture_of_other_formulas": [{"formula": "K2SiF6", "space_group": "P6_3mc", "share_of_atoms": 0.562, "formation_energy_eV_per_atom": -3.418, "structure_is_from": "the Materials Project"}, {"formula": "SiF4", "space_group": "I-43m", "share_of_atoms": 0.312, "formation_energy_eV_per_atom": -3.381, "structure_is_from": "the Materials Project"}, {"formula": "F2", "space_group": "C2/c", "share_of_atoms": 0.125, "formation_energy_eV_per_atom": -0.048, "structure_is_from": "the Materials Project"}], "energy_above_that_mixture_meV_per_atom": 69}, "notes_on_the_results": {"notes": ["The states at the Fermi level are averaged over about 0.1 eV. Its bands overlap so little that this average may be what gives it most of them, so they and the Sommerfeld coefficient are only rough.", "The magnetic order is undecided, since the lowest states are too close to rank with confidence.", "Any gap is under 0.05 eV, as the valence and conduction bands touch or nearly do. The crystal's carriers and moments are those of holes in its anions' p bands. A functional without exact exchange spreads such holes too far, and so can a hybrid on the same symmetric structure. A real crystal would probably trap them, on single anions or in bonds between two, and not be a magnetic metal."]}, "run_times": {"relaxation_and_ground_state": ["The learned potential PET-MAD, first guess at the structure, which DFT may not use (8 atoms): 14 s on 4 vCPUs (Intel Xeon).", "r²SCAN single point, 13 runs: from 4 s (8 atoms, 7×7×7 k-mesh, light settings) to 41 s (8 atoms, 7×7×7 k-mesh, spin-polarised, light settings) on 4 vCPUs (Intel Xeon), summing to 3.4 min.", "r²SCAN single point, 4 runs (spin-polarised): from 8 s (8 atoms, 1,008 k-points) to 37 s (32 atoms, 252 k-points) on 16 vCPUs (Intel Xeon), summing to 79 s.", "r²SCAN relaxation, 2 runs (spin-polarised, 5 steps): 10 s (8 atoms, 500 k-points) and 58 s (32 atoms, 252 k-points) on 16 vCPUs.", "r²SCAN single point with band energies, 2 runs (8 atoms, 1,008 k-points, spin-polarised): 8 s (bands at 4 k-points) and 15 s (bands at 271 k-points) on 16 vCPUs (Intel Xeon).", "Together these used 60 vCPU-minutes."]}}